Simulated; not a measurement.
{"formula": "Rb8I4Br3", "space_group": "C2/m", "property": "band gap", "method": {"name": "HSE06, without phonons or spin–orbit coupling, but for the values that name the coupling", "program": "dft", "known_error": "We have no test on such magnets, and in our tests on 44 magnetic insulators of 3d metals HSE06 missed the measured gap by 0.7 eV on average."}, "notes": ["Whether the gap is direct is judged in the zone of the magnetic cell, which is twice as large as the crystal's primitive cell and folds its bands.", "That is with the moments along c, and is only an estimate, since a magnet's band edges may be other states in the two methods.", "The remaining notes are on the crystal's structure and ground state.", "r²SCAN+rVV10 can choose the wrong magnetic order, or give one to a crystal that really has none."], "values": {"band_gap_eV": 0.61, "gap_type": "indirect", "least_direct_gap_eV": 0.81, "band_gap_with_spin_orbit_eV": 0.61}, "structure": {"cell": {"a": 14.227, "b": 14.221, "c": 10.05, "beta": 134.97}, "sites": [["Rb", "4g", 0, 0.2552, 0], ["Rb", "4h", 0, 0.256, 0.5], ["Rb", "4i", 0.2606, 0, 0.5098], ["Rb", "4i", 0.2615, 0, 0.0127], ["I", "2a", 0, 0, 0], ["I", "2c", 0, 0, 0.5], ["I", "4e", 0.25, 0.25, 0], ["Br", "2d", 0, 0.5, 0.5], ["Br", "4f", 0.25, 0.25, 0.5]], "relaxed_in": "r²SCAN+rVV10", "starting_structure": "a calculated one from the Alexandria database"}, "ground_state": {"method": "r²SCAN+rVV10", "program": "dft", "energy_above_hull_meV_per_atom": 34, "band_gap_eV": 0.55, "band_gap_with_spin_orbit_eV": 0.55, "magnetic_order": "antiferromagnetic"}, "notes_on_the_results": {"notes": ["Spin–orbit coupling doesn't change the gap in r²SCAN+rVV10 on this structure, and so is taken not to change HSE06's.", "The remaining notes are on the crystal's structure and ground state.", "Each spin is spread over several atoms or lies between them. The spin density's absolute value adds up to 0.95 μB per formula unit, and the moments within atomic spheres, without their signs, to 0.11. The state that counts as parallel spins has a net moment of 1.00 μB per formula unit."]}, "run_times": {"this_property": ["HSE06 single point with band energies (30 atoms, 4 k-points, bands at 3 k-points, spin-polarised): 70 s on 32 vCPUs (Intel Xeon)."]}}